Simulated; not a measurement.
{"material": "amorphous Y₀.₇P₀.₃O₁.₈ on GaN", "family": "amorphous insulators on GaN and silicon carbide", "design": {"channel": "GaN", "host": "Y", "guest": "P", "share": 0.3, "nitrogen": 0}, "what": "one cell of amorphous Y₀.₇P₀.₃O₁.₈", "formula": "Y25O65P11", "method": "Quenched from the melt with the learned potential PET-MAD, which also gave the vibrations, and relaxed with its cell in r²SCAN (our DFT code). The gap with vibrations is from one snapshot, so its difference from the gap at rest is noisy. A gap is at Γ. It passes over one filled level for every 20 anions, and up to as many empty ones that are spread over fewer than ten atoms. The optical permittivity is from r²SCAN in VASP.", "check_against_measurements": {"summary": "Barriers for holes were compared with 18 photoemission values from three groups, mostly of simple oxides on GaN. A change of insulator within one group's values was 0.63 eV off, against 1.03 eV for predicting no change, but among the metal oxides alone it was hardly better than predicting no change. Barriers for electrons failed the same check (1.6 eV off, no better than no change), and oxynitrides, the interface's own dipole and the other properties are unchecked.", "properties": {"barrier for holes": {"bar": "missed, with an error in a change of 0.63 eV, where 0.5 was allowed and predicting no change gives 1.03", "least_change_taken_as_resolved": "0.65 eV"}}, "failed": {"barrier for electrons": "an error in a change of 1.63 eV, against a bar of 0.50 and 1.60 for predicting no change"}}, "known_limit": "Against 12 measured cases on GaN and SiC, ten of this method's conduction edges were within about 0.8 eV, as often high as low. MgO's was about 3 eV too low, and that of an oxide of Al and Ti 1.5 eV too high. So a change in the barrier for electrons between insulators was no better than predicting none.", "caveats": ["By our own rule, a cell is partly crystallised if its cations' strongest Bragg peak is over half a perfect crystal's. Glassy ones have 0.15 to 0.4 of it, and some lie between.", "The hybrid's gaps of these glasses can miss those of real films by about 2 eV either way. Silica's is 9.9 eV against a measured 8.9 (Afanas'ev and Stesmans, 2000), and MgO's barriers on GaN are 2.3 eV for holes and 0.1 for electrons, against a measured 1.2 and 2.8 (Supardan and colleagues, 2019)."], "quench_ps": 14.1, "partly_crystallised": false, "density_g_cm3": 4.168, "optical_permittivity_zz": 3.097, "gap_ev": {"r2scan": 4.808, "hse06": 5.862, "dielectric_dependent_pbe0": 7.295, "dielectric_dependent_pbe0_with_vibrations": 6.75}, "cations": {"P": {"anions_around": 4.0, "median_bond_angstrom": 1.543}, "Y": {"anions_around": 6.72, "median_bond_angstrom": 2.31}}, "largest_force_left_ev_angstrom": 0.019, "structure_from_learned_potential": {"lattice_angstrom": [[11.243, 0.0, 0.0], [0.0, 11.243, 0.0], [0.0, 0.0, 11.243]], "sites_fractional": [["O", 0.9541, 0.1951, 0.7382], ["O", 0.072, 0.3455, 0.9254], ["O", 0.373, 0.8431, 0.323], ["O", 0.2969, 0.5924, 0.8897], ["Y", 0.2922, 0.657, 0.235], ["O", 0.0035, 0.4838, 0.7651], ["O", 0.2796, 0.4334, 0.6546], ["O", 0.4062, 0.3286, 0.9227], ["O", 0.9335, 0.4936, 0.3539], ["P", 0.1465, 0.0881, 0.4781], ["P", 0.536, 0.9471, 0.6181], ["O", 0.037, 0.3026, 0.3289], ["O", 0.1601, 0.7434, 0.3664], ["P", 0.6225, 0.3171, 0.6519], ["O", 0.488, 0.606, 0.2643], ["O", 0.9072, 0.2636, 0.113], ["P", 0.3339, 0.5116, 0.5562], ["O", 0.9877, 0.535, 0.9936], ["O", 0.9174, 0.7614, 0.408], ["O", 0.8236, 0.0027, 0.9652], ["Y", 0.5611, 0.1838, 0.4015], ["Y", 0.2321, 0.2148, 0.9596], ["O", 0.1492, 0.9564, 0.1555], ["Y", 0.8996, 0.1716, 0.9227], ["O", 0.2045, 0.7247, 0.0523], ["Y", 0.852, 0.0897, 0.6187], ["Y", 0.8315, 0.8175, 0.987], ["Y", 0.3553, 0.143, 0.6411], ["O", 0.6147, 0.3509, 0.3325], ["O", 0.6002, 0.384, 0.7687], ["Y", 0.0459, 0.6438, 0.5064], ["O", 0.7661, 0.6433, 0.8823], ["O", 0.1572, 0.0746, 0.343], ["Y", 0.037, 0.1282, 0.1785], ["P", 0.0292, 0.8624, 0.73], ["O", 0.7641, 0.1047, 0.4408], ["P", 0.6475, 0.6916, 0.8298], ["Y", 0.156, 0.9193, 0.9602], ["Y", 0.048, 0.4181, 0.145], ["Y", 0.0314, 0.8606, 0.2821], ["O", 0.4119, 0.6723, 0.0646], ["Y", 0.0918, 0.3143, 0.6753], ["O", 0.558, 0.1593, 0.9474], ["O", 0.5498, 0.6079, 0.8797], ["Y", 0.4238, 0.4781, 0.796], ["Y", 0.7296, 0.3144, 0.1795], ["Y", 0.7968, 0.5067, 0.7177], ["Y", 0.2516, 0.315, 0.3262], ["O", 0.4984, 0.0371, 0.5207], ["O", 0.7001, 0.2085, 0.6691], ["O", 0.0981, 0.4428, 0.4926], ["O", 0.9983, 0.8032, 0.8524], ["O", 0.4587, 0.5466, 0.6026], ["O", 0.9342, 0.7712, 0.1478], ["O", 0.175, 0.2604, 0.1487], ["O", 0.1925, 0.2143, 0.5164], ["O", 0.7076, 0.9152, 0.3427], ["O", 0.5035, 0.2773, 0.591], ["O", 0.239, 0.005, 0.5385], ["O", 0.5837, 0.358, 0.0518], ["Y", 0.7716, 0.7722, 0.5433], ["P", 0.9783, 0.4434, 0.8949], ["O", 0.2382, 0.2181, 0.7633], ["O", 0.8527, 0.3871, 0.8868], ["Y", 0.2968, 0.8199, 0.498], ["O", 0.8931, 0.0204, 0.2744], ["O", 0.7504, 0.5001, 0.1706], ["O", 0.6308, 0.8189, 0.8742], ["O", 0.3404, 0.8149, 0.9035], ["O", 0.6881, 0.1174, 0.2421], ["O", 0.0208, 0.0646, 0.5153], ["O", 0.2027, 0.4881, 0.2327], ["O", 0.4957, 0.9408, 0.1316], ["O", 0.6775, 0.6751, 0.4008], ["O", 0.1113, 0.965, 0.7636], ["O", 0.6828, 0.4125, 0.572], ["O", 0.4147, 0.2181, 0.1101], ["O", 0.9184, 0.3261, 0.5222], ["O", 0.2613, 0.6244, 0.536], ["P", 0.4937, 0.2615, 0.0088], ["Y", 0.5581, 0.8083, 0.262], ["O", 0.8778, 0.6213, 0.5985], ["O", 0.6599, 0.6733, 0.6954], ["O", 0.313, 0.0387, 0.9841], ["O", 0.0972, 0.781, 0.6406], ["Y", 0.5887, 0.57, 0.0868], ["O", 0.6715, 0.9374, 0.6245], ["Y", 0.5692, 0.5139, 0.4214], ["P", 0.9886, 0.3887, 0.426], ["Y", 0.821, 0.6555, 0.2602], ["P", 0.3137, 0.6991, 0.9712], ["O", 0.4774, 0.0027, 0.732], ["O", 0.3841, 0.171, 0.3397], ["O", 0.0681, 0.1019, 0.9854], ["O", 0.3591, 0.4462, 0.4382], ["P", 0.766, 0.0365, 0.3218], ["O", 0.909, 0.8992, 0.6694], ["O", 0.4759, 0.8288, 0.5876], ["Y", 0.4925, 0.9642, 0.9413], ["Y", 0.3388, 0.0282, 0.2006], ["O", 0.6846, 0.7332, 0.1295]]}, "structure_after_r2scan": {"lattice_angstrom": [[11.611, 0.202, 0.428], [0.202, 11.337, -0.158], [0.428, -0.158, 10.928]], "sites_fractional": [["O", 0.9737, 0.2008, 0.7431], ["O", 0.0583, 0.3513, 0.9412], ["O", 0.3711, 0.8382, 0.3355], ["O", 0.2909, 0.6011, 0.8821], ["Y", 0.3007, 0.6448, 0.2597], ["O", 0.9535, 0.474, 0.8043], ["O", 0.2864, 0.4437, 0.6468], ["O", 0.4229, 0.3176, 0.8858], ["O", 0.9423, 0.4891, 0.3625], ["P", 0.1659, 0.1142, 0.4773], ["P", 0.5112, 0.9436, 0.6221], ["O", 0.0492, 0.3012, 0.3553], ["O", 0.1571, 0.7521, 0.3631], ["P", 0.6305, 0.3252, 0.638], ["O", 0.4933, 0.614, 0.2647], ["O", 0.9164, 0.2552, 0.1483], ["P", 0.3443, 0.5089, 0.5372], ["O", 0.9359, 0.5134, 0.0444], ["O", 0.9166, 0.7458, 0.3806], ["O", 0.8318, 0.0011, 0.961], ["Y", 0.5761, 0.1645, 0.391], ["Y", 0.2438, 0.2193, 0.9724], ["O", 0.1547, 0.9581, 0.1733], ["Y", 0.9299, 0.1505, 0.9332], ["O", 0.1983, 0.7327, 0.063], ["Y", 0.8763, 0.1233, 0.6062], ["Y", 0.8191, 0.8173, 0.974], ["Y", 0.3609, 0.164, 0.6422], ["O", 0.6081, 0.3239, 0.3094], ["O", 0.6107, 0.4068, 0.7534], ["Y", 0.0418, 0.6461, 0.4877], ["O", 0.74, 0.6241, 0.8821], ["O", 0.2013, 0.1169, 0.3395], ["Y", 0.0475, 0.1308, 0.2123], ["P", 0.0062, 0.8608, 0.7226], ["O", 0.7775, 0.0931, 0.4366], ["P", 0.639, 0.69, 0.823], ["Y", 0.1796, 0.9295, 0.9705], ["Y", 0.0501, 0.4134, 0.1744], ["Y", 0.0334, 0.8307, 0.2442], ["O", 0.3944, 0.6474, 0.069], ["Y", 0.0979, 0.3338, 0.7055], ["O", 0.5526, 0.1649, 0.9822], ["O", 0.5309, 0.6251, 0.8703], ["Y", 0.4285, 0.4889, 0.7811], ["Y", 0.7308, 0.3055, 0.1484], ["Y", 0.7971, 0.5076, 0.6957], ["Y", 0.2931, 0.3054, 0.2912], ["O", 0.4894, 0.0341, 0.521], ["O", 0.7093, 0.2206, 0.6616], ["O", 0.0777, 0.452, 0.5257], ["O", 0.9428, 0.7782, 0.8098], ["O", 0.4605, 0.5485, 0.5815], ["O", 0.9272, 0.7596, 0.1157], ["O", 0.1707, 0.2661, 0.1537], ["O", 0.2029, 0.2329, 0.5333], ["O", 0.717, 0.9096, 0.3377], ["O", 0.515, 0.2793, 0.593], ["O", 0.2405, 0.0216, 0.5401], ["O", 0.5784, 0.3792, 0.0282], ["Y", 0.7693, 0.7765, 0.5288], ["P", 0.9416, 0.425, 0.9355], ["O", 0.2349, 0.2271, 0.7762], ["O", 0.8361, 0.3455, 0.9437], ["Y", 0.2715, 0.824, 0.5128], ["O", 0.9077, 0.9971, 0.2635], ["O", 0.7139, 0.4937, 0.1971], ["O", 0.6332, 0.8186, 0.8714], ["O", 0.3497, 0.8132, 0.9221], ["O", 0.7132, 0.1034, 0.2301], ["O", 0.0389, 0.0904, 0.488], ["O", 0.203, 0.4885, 0.2451], ["O", 0.504, 0.9242, 0.136], ["O", 0.6816, 0.6759, 0.3939], ["O", 0.0833, 0.9401, 0.7955], ["O", 0.6852, 0.4093, 0.5429], ["O", 0.3923, 0.2889, 0.1025], ["O", 0.9058, 0.3363, 0.542], ["O", 0.2717, 0.6171, 0.5009], ["P", 0.4907, 0.2854, 0.9997], ["Y", 0.5629, 0.8033, 0.2787], ["O", 0.8785, 0.6322, 0.5927], ["O", 0.6617, 0.6713, 0.6847], ["O", 0.3266, 0.0455, 0.0057], ["O", 0.0896, 0.7902, 0.6232], ["Y", 0.5862, 0.5782, 0.0762], ["O", 0.6387, 0.9125, 0.6201], ["Y", 0.5914, 0.502, 0.3869], ["P", 0.9889, 0.3913, 0.4474], ["Y", 0.8203, 0.6454, 0.2351], ["P", 0.3091, 0.6968, 0.9792], ["O", 0.4613, 0.0147, 0.7417], ["O", 0.4167, 0.1529, 0.3142], ["O", 0.0907, 0.1022, 0.0026], ["O", 0.3752, 0.4302, 0.4221], ["P", 0.7818, 0.0236, 0.3128], ["O", 0.9151, 0.9296, 0.6509], ["O", 0.4357, 0.8377, 0.6027], ["Y", 0.5016, 0.971, 0.9485], ["Y", 0.342, 0.9982, 0.222], ["O", 0.6852, 0.7292, 0.1263]]}, "run_times": ["r²SCAN and HSE06 on the channel's crystal in our DFT code (4 atoms): 11 s on 16 vCPUs (Intel Xeon).", "melt, quench and vibrations of the glass with PET-MAD, 6 runs (101 atoms): 1,452 to 2,289 s each on 4 vCPUs (AMD EPYC).", "r²SCAN relaxation of the glass in our DFT code, 6 runs (101 atoms): 129 to 437 s each on 16 vCPUs (AMD EPYC).", "levels of the glass in our DFT code, once with HSE06 and twice with dielectric-dependent PBE0, 6 runs (101 atoms): 184 to 382 s each on 16 vCPUs (AMD EPYC).", "melt and quench of the insulator on the channel with PET-MAD, 10 runs (289 atoms): 930 to 1,934 s each on 16 vCPUs (AMD EPYC, Intel Xeon).", "r²SCAN relaxation of the stack in our DFT code, 10 runs (379 atoms): 433 to 1,016 s each on 16 vCPUs (AMD EPYC, Intel Xeon)."]}